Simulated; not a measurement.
{"formula": "TlSn2Br5", "space_group": "I4/mcm", "property": "Mössbauer parameters", "of": {"nucleus": "119Sn"}, "method": {"name": "r²SCAN+rVV10", "program": "dft", "known_error": "In our tests its isomer shifts missed 27 measured ones by 0.12 mm/s on average, and its splittings were typically a quarter off, and too large for tin(II)."}, "notes": ["The parameters are for atoms at rest. Velocities are for the γ ray of 23.87 keV. The splitting has the sign of eQVzz, for the excited level's tabulated quadrupole moment Q of −132 mb (Stone, IAEA, INDC(NDS)-0833, 2021).", "The isomer shift is against CaSnO₃ or SnO₂, from the density at the nucleus by a straight line that is fitted to the measured shifts of 27 sites. How well it ranks similar crystals hasn't been tested.", "Spin–orbit coupling is left out, which can move the gradients at and beside Tl and Sn. In our tests it moved some heavy elements' by next to nothing, and Bi's in Bi₂Se₃ by over half.", "The remaining notes are on the crystal's structure and ground state.", "Without spin–orbit coupling, the gap in r²SCAN+rVV10 of a halide of Tl or Pb is typically about 10% too narrow."], "values": {"sites": {"Sn": {"isomer_shift_mm_per_s": 3.97, "quadrupole_splitting_mm_per_s": -1.03, "Vzz_1e21_V_per_m2": 11.5, "asymmetry": 0.69, "Vzz_axis": "at right angles to c"}}}, "structure": {"cell": {"a": 8.291, "c": 14.249}, "sites": [["Tl", "4a", 0, 0, 0.25], ["Sn", "8h", 0.1749, 0.6749, 0], ["Br", "4c", 0, 0, 0], ["Br", "16l", 0.1604, 0.6604, 0.3606]], "relaxed_in": "r²SCAN+rVV10", "starting_structure": "a calculated one from the Materials Project"}, "ground_state": {"method": "r²SCAN+rVV10", "program": "dft", "energy_above_hull_meV_per_atom": 0, "magnetic_order": "none"}, "notes_on_the_results": {"notes": ["By Löwdin's projections, Sn's valence shell holds 1.93 s and 1.48 p electrons, of which the p orbital along the axis of Vzz holds 0.44 electrons, and the two across it 0.52 each on average. These counts move charge from anions to cations, so they compare only between sites with like neighbours, and to about 0.03 electron. In our tests an imbalance of under 0.2 electron followed the gradient poorly. In a few test crystals an s electron was worth about +3.6 mm/s of shift, and a p electron −0.4."]}, "run_times": {"this_property": ["r²SCAN+rVV10 single point with electric field gradients (16 atoms, 75 k-points): 23 s on 4 vCPUs (AMD EPYC).", "r²SCAN+rVV10 single point (16 atoms, 75 k-points): 30 s on 4 vCPUs (AMD EPYC).", "Together these used 3.5 vCPU-minutes."]}}